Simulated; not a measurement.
{"fragment": "OSiO", "formula": "SiO2", "face": "MnP-type RhSi(011)", "about": "Part of a survey of atoms and small clusters of C, B, Si and P, some with N or O, which a precursor or co-reactant might leave in the thermal atomic layer deposition of RhSi on itself. The slab was cut from the crystal at rev-vdW-DF2's lattice (a = 5.570, b = 3.107, c = 6.393 Å), and is 7.0 Å thick, with its lowest 50% of atoms held and Si outermost. In rev-vdW-DF2 it had the lowest surface energy of 38 endings of 9 low-index faces that aren't polar, each in its smallest cell, at chemical potentials midway between those of the film's equilibria with its two neighbouring solids. In rev-vdW-DF2's tests of this slab with Cl, CO and an adatom, a finer k-mesh than the energies' moved an energy of adsorption by up to 0.02 eV (1.2%), and more held layers by 0.05 eV (3.8%), where the percentages are of those energies' mean size. The film is taken to be this form of the crystal, though it may grow in another, or be amorphous.", "method": "Plane-wave PAW DFT. rev-vdW-DF2 made the structures and vibrations, from starts that learned potentials proposed, and r²SCAN+rVV10, optB88-vdW and RPBE are single points on those structures. optB88-vdW is close kin to rev-vdW-DF2, so their agreement shows little, and RPBE has no dispersion, so it binds large fragments too weakly. A star marks what is adsorbed. Each fragment is alone in its cell on a clean face, where a film that grows is crowded and rough. Energies are electronic, with no zero-point energy unless they say so. The slab is Rh48Si48, with its lowest 48 atoms held, in a cell of 1.58 nm² by 22.5 Å, with a dipole correction. Its k-mesh is 2×2 shifted for structures and 2×2 shifted for energies, which are extrapolated from a Gaussian smearing of 0.2 eV. Each energy had a search for lower electronic states. rev-vdW-DF2's also tested for a magnet, and the other methods have spin only where it found one. Free molecules and solids were relaxed in rev-vdW-DF2 too, in cells and meshes of their own, and each method has one cutoff for them and the slab. Atoms count as bonded within 1.22 times the sum of their covalent radii plus 0.1 Å, and hollows of different stacking aren't told apart. Wavenumbers are with the slab held still, so by the reduced mass the stretch of a bond to one of its atoms is too low, by up to about half where that atom is much the lighter.", "search": "The learned potential PET-MAD relaxed 112 starts, which were made by docking it at random sites. It then tried 64 changes to the lowest. Another learned potential relaxed 144 more starts. DFT relaxed 5 of the proposed structures.", "known_errors": ["Against 9 binding energies of H, O and small molecules on Ru, Rh and Ir, derived from measurements, the mean absolute error was 0.33 eV (29% of the mean size) in rev-vdW-DF2, 0.49 (43%) in r²SCAN+rVV10, 0.33 (29%) in optB88-vdW and 0.29 (25%) in RPBE. In rev-vdW-DF2, all of them were too strong. RPBE's error is mostly that of NH₃ and two alkanes, which it binds too weakly or not at all. In rev-vdW-DF2, 7 differences between them of over 0.2 eV (0.61 on average) were 25% off, and 100% had the right sign. So rev-vdW-DF2 missed our pass mark (0.2 eV and 25%, with differences under 50% off and 85% right in sign). Trends between faces are barely tested. No measured case had a halogen, a precursor or a large ligand, or was on Mo or a compound.", "No measured case had B, Si, P, a bare cluster or a C–C scission, and the error in an energy of formation grows with each atom.", "A random 75 early fragments were searched again, about three times as hard and from another seed. In rev-vdW-DF2 that found a state over 0.1 eV lower (3% of a mean formation energy) in 6 of them, by at most 0.8 eV. The larger ones among them had had about 50 to 65 starts on PET-MAD, where later ones have 112."], "formation_energy_eV": {"reaction": "2 H2O(g) + SiH4(g) → OSiO* + 4 H2(g)", "rev-vdW-DF2": -2.74, "r²SCAN+rVV10": -2.87, "optB88-vdW": -2.85, "RPBE": -1.84, "range": "1.03 eV, 40% of their mean size (0.13 eV without RPBE)", "signs": "agree"}, "in_rev-vdW-DF2": {"bonded": "O to 1 Si (×2); Si to 1 Rh and 2 Si", "bonds_to_the_slab_Å": {"O1–Si(s)": [1.73], "Si2–Rh(s)": [2.29], "Si2–Si(s)": [2.53, 2.54], "O3–Si(s)": [1.72]}, "own_bonds_Å": {"O1–Si2": 1.67, "Si2–O3": 1.66}, "bader_charge_e": -1.16, "bader_charges_e": {"O1": -1.6, "Si2": 2.05, "O3": -1.61}, "work_function_eV": {"clean": 4.84, "with_it": 5.02}, "d_band_centre_of_the_bonded_atoms_when_clean_eV": -2.06, "largest_move_of_a_slab_atom_Å": 0.25, "poses_and_their_eV_above_it_on_the_structures_mesh": [["O to 1 Si (×2); Si to 1 Rh and 2 Si", 0.0], ["O to 1 Si (×2); Si to 2 Rh and 2 Si", 0.06], ["O to 1 Si (×2); Si to 1 Rh and 2 Si", 0.11], ["O to 1 Si (×2); Si to 2 Rh and 3 Si", 0.21]], "structure_Å": "O1 0.00 0.00 1.83; Si2 0.24 -1.61 1.46; O3 -1.02 -2.62 1.83; Si(s) -0.14 0.57 0.20; Rh(s) 0.50 -1.68 -0.81; Si(s) -1.53 -2.90 0.21"}, "run_times": ["a search for a fragment's poses with the learned potential PET-MAD (99 atoms): 449 s on 16 vCPUs (AMD EPYC).", "relaxations with a learned potential, and not DFT (99 atoms): 16 s on one shared H100.", "rev-vdW-DF2 relaxation of a slab, 6 runs (96 to 99 atoms): 34 to 293 s each on 16 vCPUs (AMD EPYC, Intel Xeon).", "rev-vdW-DF2 single point on a slab, with a search for lower electronic states, 4 runs (96 to 99 atoms): 20 to 810 s each on 16 vCPUs (AMD EPYC, Intel Xeon).", "r²SCAN+rVV10 single point on a slab, with a search for lower electronic states, 2 runs (96 to 99 atoms): 98 to 135 s each on 16 vCPUs (AMD EPYC).", "optB88-vdW single point on a slab, with a search for lower electronic states, 2 runs (96 to 99 atoms): 34 to 41 s each on 16 vCPUs (AMD EPYC).", "RPBE single point on a slab, with a search for lower electronic states, 2 runs (96 to 99 atoms): 19 to 59 s each on 16 vCPUs (AMD EPYC, Intel Xeon).", "rev-vdW-DF2 force constants of an adsorbate by finite differences in the DFT code (99 atoms): 561 s on 16 vCPUs (Intel Xeon)."]}